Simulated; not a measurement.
{"formula": "RbLaZnS3", "space_group": "Cmcm", "property": "refractive index and optical absorption", "method": {"name": "r²SCAN+rVV10 by independent particles, moved to HSE06's gap, without excitons, local fields, phonons or spin–orbit coupling", "program": "dft", "known_error": "In our tests on 54 crystals with direct gaps over 1.2 eV, it missed the refractive index measured below the gap by 3% on average, while Abbe numbers were about a quarter too high, and absorption near the edge was often only half the measured."}, "notes": ["r²SCAN+rVV10 misplaces the f levels of La, so the transitions from or to them are unreliable.", "The onsets share the error of HSE06's gap. In our tests on 150 semiconductors to which it gave 1 to 4 eV, HSE06 missed the measured gap by 0.3 eV on average, and was up to about 1 eV too narrow in ionic ones.", "The remaining notes are on the crystal's structure and ground state.", "The gap in r²SCAN+rVV10 is typically 20 to 30% too narrow, by our tests."], "values": {"refractive_index_at_long_wavelengths": 2.15, "electronic_permittivity": 4.6, "refractive_index_at_589_nm": 2.24, "refractive_index_at_589_nm_by_polarisation": {"along a": 2.28, "along b": 2.14, "along c": 2.28}, "birefringence_at_long_wavelengths": 0.118, "birefringence_at_589_nm": 0.138, "abbe_number": 17, "onset_of_direct_absorption_at_1_per_μm_eV": 3.81, "onset_above_band_gap_eV": 0.15, "onset_of_direct_absorption_at_10_per_μm_eV": 4.38, "direct_absorption_at_589_nm_per_μm": 0, "efficiency_of_an_ideal_solar_cell_0.5_μm_thick_by_direct_absorption_percent": 0.3}, "structure": {"cell": {"a": 4.162, "b": 14.308, "c": 11.105}, "sites": [["Rb", "4c", 0, 0.2588, 0.25], ["La", "4a", 0, 0, 0], ["Zn", "4c", 0, 0.5401, 0.25], ["S", "4c", 0, 0.9438, 0.25], ["S", "8f", 0, 0.3746, 0.5748]], "relaxed_in": "r²SCAN+rVV10", "starting_structure": "a calculated one from the Alexandria database"}, "ground_state": {"method": "r²SCAN+rVV10", "program": "dft", "energy_above_hull_meV_per_atom": 29, "magnetic_order": "none"}, "notes_on_the_results": {"notes": ["Every transition is moved up by 0.62 eV, which makes the least direct gap 3.66 eV, as in HSE06. That is also its band gap.", "The transition across r²SCAN+rVV10's least direct gap, at Γ, is weak: its Kane energy 2|p|²/m is 0.49 eV, as a mean over polarisations (1.5 along a, 0.00 along b and 0.00 along c). That is summed over the 2 transitions within about 0.03 eV of the lowest. The first transition at that point whose mean Kane energy is 1 eV or more lies 0.14 eV higher.", "The polarisations' onsets lie close together: their spread, from where one reaches 1 per μm to where all do, is 0.06 eV.", "Up to 11 eV, the mean ε₂, smoothed by 0.1 eV, has peaks of 6.7 at 5.9 eV and 7.0 at 7.5 eV."]}, "run_times": {"this_property": ["HSE06 single point with band energies (12 atoms, 20 k-points, bands at 6 k-points): 13 s on 16 vCPUs (Intel Xeon).", "r²SCAN+rVV10 single point with independent-particle optics (12 atoms, 81 k-points, 134 bands, k·p interpolation between the k-points): 71 s on 4 vCPUs (Intel Xeon).", "r²SCAN+rVV10 single point with independent-particle optics (12 atoms, 81 k-points, 1 k-point for the optics, 50 empty bands): 32 s on 4 vCPUs (Intel Xeon).", "Together these used 10 vCPU-minutes."]}}